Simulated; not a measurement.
{"formula": "CuAu6Al2", "space_group": "Fmmm", "property": "Bader charges", "method": {"name": "r²SCAN, with Bader's analysis of the density", "program": "our DFT code", "known_error": "In our tests on over 100 crystals, our DFT code's and VASP's mean charges of an element differed by 0.01 e in the median, and by about 0.3 e at most, in perchlorates, where our DFT code's match a calculation with all the electrons."}, "notes": ["Sites are numbered by element in the order of the structure's list, and are given only where an element's atoms differ by 0.05 e or more.", "A Bader charge is not an oxidation state: in a salt it's usually smaller, and in an alloy it also counts how the atoms share the space.", "Our own script averages the atoms' charges, and gives any maximum of the density on a bond between two like atoms of a non-metal or metalloid to those atoms.", "Electrons between the atoms, as in an electride, count as an atom's unless the density has a maximum there.", "The values leave out spin–orbit coupling."], "values": {"mean_charges_e": {"Cu": 0.33, "Au": -0.73, "Al": 2.03}, "charges_of_unlike_sites_e": {"Au1": -0.66, "Au2": -0.77}, "mean_basin_volumes_Å3": {"Cu": 11.1, "Au": 20.4, "Al": 5.8}}, "structure": {"cell": {"a": 4.23, "b": 10.789, "c": 12.732}, "sites": [["Cu", "4a", 0, 0, 0], ["Au", "8h", 0, 0.3416, 0], ["Au", "16m", 0, 0.1488, 0.17], ["Al", "8i", 0, 0, 0.3433]], "relaxed_in": "r²SCAN", "starting_structure": "a calculated one from the Alexandria database"}, "ground_state": {"method": "r²SCAN", "program": "our DFT code", "energy_above_hull_meV_per_atom": 1, "magnetic_order": "none"}, "run_times": {"this_property": ["Our DFT code, r²SCAN single point with Bader charges (9 atoms, 648 k-points): 40 s on 4 vCPUs (AMD EPYC)."]}}